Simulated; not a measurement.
{"formula": "Lu11Y5O24", "space_group": "C2", "property": "piezoelectric response", "method": {"name": "r²SCAN, from the Berry phases and stresses of strained cells, the Born charges and the vibrations at Γ, at 0 K", "program": "dft", "known_error": "In our tests of r²SCAN on three crystals like wurtzite, d₃₃ was 2 to 20% from the measured one, and a soft crystal's coefficients, or those whose electrons' and atoms' parts largely cancel, can be much further off."}, "notes": ["The coefficients are the independent ones of one domain, in Voigt's notation, with x along a and y in the plane of a and b. e is for a held strain, and d for a free crystal. Both change sign in the inverted crystal.", "The remaining notes are on the crystal's structure and ground state.", "The gap in r²SCAN is typically 20 to 30% too narrow, by our tests."], "caution": "Some of these results are doubtful; see the notes after them.", "structure": {"cell": {"a": 14.745, "b": 10.435, "c": 10.433, "beta": 134.96}, "sites": [["Lu", "2a", 0, 0, 0], ["Lu", "2a", 0, 0.5003, 0], ["Lu", "2b", 0, 0.4363, 0.5], ["Lu", "4c", 0.0318, 0.219, 0.7824], ["Lu", "4c", 0.0324, 0.7177, 0.2821], ["Lu", "4c", 0.2493, 0.4687, 0.0307], ["Lu", "4c", 0.2495, 0.4681, 0.5318], ["Y", "2b", 0, 0.9371, 0.5], ["Y", "4c", 0.2494, 0.2176, 0.2493], ["Y", "4c", 0.2491, 0.7194, 0.2482], ["O", "4c", 0.1065, 0.3486, 0.0071], ["O", "4c", 0.1066, 0.5877, 0.5071], ["O", "4c", 0.1064, 0.8488, 0.2059], ["O", "4c", 0.1088, 0.0901, 0.7104], ["O", "4c", 0.1187, 0.6183, 0.9756], ["O", "4c", 0.1195, 0.1182, 0.2631], ["O", "4c", 0.1196, 0.3175, 0.4768], ["O", "4c", 0.1208, 0.8172, 0.766], ["O", "4c", 0.1502, 0.0747, 0.0201], ["O", "4c", 0.15, 0.3626, 0.7804], ["O", "4c", 0.151, 0.5749, 0.2811], ["O", "4c", 0.1527, 0.8593, 0.5208]], "relaxed_in": "r²SCAN", "starting_structure": "a guess, made by putting other elements into another crystal's structure, and relaxing or resizing it with learned potentials"}, "values": {"largest_longitudinal_e_C_per_m2": 0.03, "largest_longitudinal_d_pC_per_N": 0.1, "largest_shear_d_pC_per_N": 0.3, "size_of_hydrostatic_d_pC_per_N": 0.1, "largest_longitudinal_g_mV_m_per_N": 1.1, "largest_thickness_coupling_k2_percent": 0.0, "largest_shear_thickness_coupling_k2_percent": 0.0, "largest_clamped_film_e31f_C_per_m2": 0.02, "largest_harvesting_figure_GPa": 0.0, "e_C_per_m2": {"e14": 0.0, "e16": -0.02, "e21": -0.02, "e22": -0.01, "e23": -0.02, "e25": 0.0, "e34": -0.01, "e36": 0.01}, "d_pC_per_N": {"d14": 0.0, "d16": -0.3, "d21": -0.1, "d22": 0.0, "d23": 0.0, "d25": 0.0, "d34": -0.1, "d36": 0.1}, "elastic_constants_GPa": {"C11": 261, "C12": 119, "C13": 98.7, "C22": 241, "C23": 120, "C33": 262, "C44": 81.6, "C55": 60.4, "C66": 79.7, "C15": -0.2, "C25": 0.0, "C35": 0.0, "C46": -0.1}}, "ground_state": {"method": "r²SCAN", "program": "dft", "energy_above_hull_meV_per_atom": 2, "magnetic_order": "none"}, "notes_on_the_results": {"notes": ["The longitudinal e is largest in size along (x, y, z) = (0.76, 0.64, −0.07), at −0.03 C/m². Of that, 0.00 comes from the electrons with the atoms held, and −0.03 from the atoms' shifts.", "A plate's most nearly longitudinal thickness vibration has a coupling k² of under 0.1%, however the plate is cut. A shear thickness vibration's k² is under 0.1% in any cut.", "In a film that its substrate holds in the plane, the transverse coefficient e₃₁,f, which is the charge on its faces for a stretch in the plane, is up to 0.02 C/m² in size, with the film's normal along (x, y, z) = (−0.82, 0.53, 0.20). The harvesting figure e₃₁,f²/ε is under 0.1 GPa.", "In size, the largest longitudinal d is 0.1 pC/N, along (x, y, z) = (0.82, 0.58, −0.06). The largest voltage coefficient g of a plate with electrodes on its faces, which is d over the free crystal's permittivity, both along its normal, is 1.1 mV m/N, along (x, y, z) = (0.82, 0.58, −0.06). The largest shear coefficient of any cut is 0.3 pC/N in size, with the field along (x, y, z) = (−0.99, 0.00, 0.15), and the shear in a plane that contains the field. The hydrostatic coefficient, which is the polarisation that an equal pressure on all sides gives, is 0.1 pC/N in size. For a field along the polar axis, in whichever sense gives the larger result, the least of the three principal strain coefficients is 0.0 pC/N. That is no further from zero than its error of 0.8 pC/N, so its sign isn't settled.", "No total e here reaches 0.1 C/m², and two programs' values can differ by 0.02 C/m², so e and the figures that follow from it are rough."]}, "run_times": {"this_property": ["r²SCAN DFPT Γ-point phonons, permittivity and Born charges with their ground state (40 atoms, 24 k-points, further k-points of its own for the field's response): 5.9 min on 16 vCPUs (AMD EPYC).", "r²SCAN single point with Berry-phase polarisation, 9 runs (40 atoms, 3×3×3 k-mesh): 14 to 29 s each on 16 vCPUs (AMD EPYC), summing to 3.0 min.", "Together these used 2.4 vCPU-hours."]}}